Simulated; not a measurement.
{"series": "Capture at the (+1/0) level of Li_i in silicon, alone and with a neighbouring defect", "what_changes": "the neighbour", "about": "These values are gathered from the members' own records, and the series may have further members that aren't given here. A pair of members is compared in the methods that have both. The methods disagree on it if two put it in opposite orders, each by more than any stated margin, and it's otherwise too close to tell if one is within that margin. Signs are counted likewise. A percentage is null where the mean size is within the margin. Agreement between methods doesn't show that they're right.", "quantities": [{"quantity": "the level above the valence band, in eV", "methods_and_checks": ["DFT, in supercells of 120 to 224 sites, with the screened hybrid HSE06, r²SCAN with 1/ε∞ of exact exchange (DD-r²SCAN), the middle-range hybrid HISS and plain r²SCAN. Each has its own band edges and its own curves, along the line between the two charges' minima. A small v is a vacancy. HSE06's levels passed their lab check, missing 55 measured ones, mostly in Si, Ge and GaN, by 0.13 eV on average (10% of the gap), while HISS's and r²SCAN's failed it. HSE06's differences within a host missed by 0.14 eV, nearly their own mean size, its only three in oxides were about 0.4 eV too shallow, and no gate oxide or silicon nitride was checked."], "members": [{"member": "v_Si–Li_i", "note": "Its own record has further notes. It's outside the gap in r²SCAN.", "HSE06": 0.16, "DD-r²SCAN": 0.16, "HISS": 0.31, "r²SCAN": 0.0}, {"member": "Pt_Si–Li_i", "note": "Its own record has further notes.", "HSE06": 0.5, "DD-r²SCAN": 0.48, "HISS": 0.62, "r²SCAN": 0.32}, {"member": "Au_Si–Li_i", "note": "Its own record has further notes.", "HSE06": 0.25, "DD-r²SCAN": 0.25, "HISS": 0.39, "r²SCAN": 0.09}], "agreement": {"margin": 0.03, "all methods": {"on_each_member's_sign": {"agree": 2, "disagree": 0, "too_close_to_tell": 1}, "on_each_pair's_order": {"agree": 3, "disagree": 0}}, "DD-r²SCAN against HSE06": {"on_each_member's_sign": {"agree": 3, "disagree": 0}, "on_each_pair's_order": {"agree": 3, "disagree": 0}, "mean_difference": -0.00667, "mean_absolute_difference_as_percent_of_the_mean_size": 2.2, "mean_absolute_difference_in_changes_between_members_as_percent_of_their_mean_size": 5.9}, "HISS against HSE06": {"on_each_member's_sign": {"agree": 3, "disagree": 0}, "on_each_pair's_order": {"agree": 3, "disagree": 0}, "mean_difference": 0.137, "mean_absolute_difference_as_percent_of_the_mean_size": 45.1, "mean_absolute_difference_in_changes_between_members_as_percent_of_their_mean_size": 8.8}, "r²SCAN against HSE06": {"on_each_member's_sign": {"agree": 2, "disagree": 0, "too_close_to_tell": 1}, "on_each_pair's_order": {"agree": 3, "disagree": 0}, "mean_difference": -0.167, "mean_absolute_difference_as_percent_of_the_mean_size": 54.9, "mean_absolute_difference_in_changes_between_members_as_percent_of_their_mean_size": 5.9}}}, {"quantity": "the mean of the two charges' relaxation energies, in eV", "methods_and_checks": ["DFT, in supercells of 120 to 224 sites, with the screened hybrid HSE06, r²SCAN with 1/ε∞ of exact exchange (DD-r²SCAN), the middle-range hybrid HISS and plain r²SCAN. Each has its own band edges and its own curves, along the line between the two charges' minima. A small v is a vacancy. These missed their lab check: 20 in HSE06, mostly in GaN, were too large by 0.17 eV on average (53% of their mean), as an offset and not a factor, though changes within a host were good to 28%."], "members": [{"member": "v_Si–Li_i", "note": "Its own record has further notes. r²SCAN's rests on an extended curve.", "HSE06": 0.18, "DD-r²SCAN": 0.14, "HISS": 0.16, "r²SCAN": 0.13}, {"member": "Pt_Si–Li_i", "note": "Its own record has further notes.", "HSE06": 0.1, "DD-r²SCAN": 0.09, "HISS": 0.12, "r²SCAN": 0.08}, {"member": "Au_Si–Li_i", "note": "Its own record has further notes.", "HSE06": 0.1, "DD-r²SCAN": 0.09, "HISS": 0.11, "r²SCAN": 0.07}], "agreement": {"margin": 0.03, "all methods": {"on_each_member's_sign": {"agree": 3, "disagree": 0}, "on_each_pair's_order": {"agree": 2, "disagree": 0, "too_close_to_tell": 1}}, "DD-r²SCAN against HSE06": {"on_each_member's_sign": {"agree": 3, "disagree": 0}, "on_each_pair's_order": {"agree": 2, "disagree": 0, "too_close_to_tell": 1}, "mean_difference": -0.02, "mean_absolute_difference_as_percent_of_the_mean_size": 15.8, "mean_absolute_difference_in_changes_between_members_as_percent_of_their_mean_size": 37.5}, "HISS against HSE06": {"on_each_member's_sign": {"agree": 3, "disagree": 0}, "on_each_pair's_order": {"agree": 2, "disagree": 0, "too_close_to_tell": 1}, "mean_difference": 0.00333, "mean_absolute_difference_as_percent_of_the_mean_size": 13.2, "mean_absolute_difference_in_changes_between_members_as_percent_of_their_mean_size": 50.0}, "r²SCAN against HSE06": {"on_each_member's_sign": {"agree": 3, "disagree": 0}, "on_each_pair's_order": {"agree": 2, "disagree": 0, "too_close_to_tell": 1}, "mean_difference": -0.0333, "mean_absolute_difference_as_percent_of_the_mean_size": 26.3, "mean_absolute_difference_in_changes_between_members_as_percent_of_their_mean_size": 37.5}}}, {"quantity": "the classical barrier to capturing an electron, in eV, where the level is in the gap and the curves give one under 2.5", "methods_and_checks": ["DFT, in supercells of 120 to 224 sites, with the screened hybrid HSE06, r²SCAN with 1/ε∞ of exact exchange (DD-r²SCAN), the middle-range hybrid HISS and plain r²SCAN. Each has its own band edges and its own curves, along the line between the two charges' minima. A small v is a vacancy. These missed their lab check: half of 16 in HSE06 were 0.12 to 2.3 eV where the measured activation energy is under 0.09, so a high one doesn't show that the real capture is slow."], "members": [{"member": "v_Si–Li_i", "note": "Its own record has further notes. HSE06's is not found, as the level stops moving."}, {"member": "Pt_Si–Li_i", "note": "Its own record has further notes. HSE06's, DD-r²SCAN's, HISS's and r²SCAN's rest on an extended curve."}, {"member": "Au_Si–Li_i", "note": "Its own record has further notes. HSE06's, DD-r²SCAN's, HISS's and r²SCAN's rest on an extended curve."}]}, {"quantity": "the classical barrier to capturing a hole, in eV, where the level is in the gap and the curves give one under 2.5", "methods_and_checks": ["DFT, in supercells of 120 to 224 sites, with the screened hybrid HSE06, r²SCAN with 1/ε∞ of exact exchange (DD-r²SCAN), the middle-range hybrid HISS and plain r²SCAN. Each has its own band edges and its own curves, along the line between the two charges' minima. A small v is a vacancy. These missed their lab check: half of 16 in HSE06 were 0.12 to 2.3 eV where the measured activation energy is under 0.09, so a high one doesn't show that the real capture is slow."], "members": [{"member": "v_Si–Li_i", "note": "Its own record has further notes. DD-r²SCAN's rests on an extended curve.", "HSE06": 0.0, "DD-r²SCAN": 0.0, "HISS": 0.06}, {"member": "Pt_Si–Li_i", "note": "Its own record has further notes. HSE06's is not found, as too few points count. r²SCAN's rests on an extended curve."}, {"member": "Au_Si–Li_i", "note": "Its own record has further notes. HISS's and r²SCAN's rest on an extended curve.", "HSE06": 0.07, "DD-r²SCAN": 0.09, "r²SCAN": 0.0}]}]}